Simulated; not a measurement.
{"formula": "ZrMo4", "space_group": "I4/m", "property": "optical response and colour of a metal", "method": {"name": "r²SCAN", "program": "dft", "known_error": "In our tests on 21 metals, its reflectance near 633 nm missed the measured one by 4 percentage points in the median, but by 19 to 28 in copper, TiN and AuAl₂, and in an earlier test by 38 in VN."}, "notes": ["The spectrum is that of independent particles, without local fields or spin–orbit coupling. The free electrons' damping isn't calculated, but taken as 0.1 eV. The transitions between bands are smeared by 0.1 eV, and their lifetimes, which would smooth peaks and dips, are left out.", "A reflectance is a flat surface's at normal incidence, and the colour is that of its mirror reflection in daylight. They and ε are means over polarisations. The film is free-standing and has that mean ε, and the sunlight is AM1.5G. The sphere is far smaller than the wavelength, and a value for a range is a mean over photon energy.", "The lowest plasmon is taken as the first energy at which ε₁ rises through zero with an ε₂ under 2, or under 5 if that zero is sharp. The strongest peak of energy loss can lie far higher. Over 8 eV ε₁ often grazes zero, so the plasmon can be many eV wide, and another zero could have counted. Its energy hasn't been tested against measurement."], "values": {"unscreened_plasma_energy_of_free_electrons_eV": 6.51, "least_unscreened_plasma_energy_over_polarisations_eV": 6.21, "polarisation_of_plasmon_and_onset": "along c", "lowest_plasmon_eV": 10.95, "interband_onset_eV": null, "reflectance_percent": {"450 nm": 58, "550 nm": 59, "633 nm": 61, "650 nm": 62}, "permittivity_at_633_nm": {"ε1": -3.5, "ε2": 28}, "interband_ε2": {"0.5 eV": 95, "0.75 eV": 54, "1 eV": 42, "1.25 eV": 38, "1.5 eV": 36, "2 eV": 27, "3 eV": 24, "5 eV": 16}, "plasmonic_quality_−ε1/ε2_at_633_nm": 0.12, "colour_CIELAB": {"L*": 81, "a*": 1, "b*": 1, "C*": 1}, "sunlight_absorbed_by_an_opaque_piece_percent": 33, "daylight_through_a_10_nm_film_percent": 15, "width_of_hyperbolic_range_eV": 0.0, "absorption_of_a_small_sphere_in_water_um2_per_um3": {"400 to 700 nm": 9.8, "700 to 1350 nm": 3.6}, "mean_interband_ε2_from_800_to_2500_nm": 49}, "structure": {"cell": {"a": 7.224, "c": 3.194}, "sites": [["Zr", "2a", 0, 0, 0], ["Mo", "8h", 0.1906, 0.3976, 0]], "relaxed_in": "r²SCAN", "starting_structure": "a calculated one from the Alexandria database"}, "ground_state": {"method": "r²SCAN", "program": "dft", "energy_above_hull_meV_per_atom": 72, "magnetic_order": "none"}, "notes_on_the_results": {"notes": ["The free electrons' plasma energy is 6.51 eV (6.2 across c and 7.1 along c). The plasmon is given for light polarised along c, where the crystal conducts best. That polarisation's ε₁ first rises through zero at 2.00 eV, but with an ε₂ of 27 that is too damped to count as a plasmon. The lowest zero that is sharp, or has little loss, is the plasmon at 10.95 eV.", "For light polarised along c, the ε₂ of the transitions between bands is already over 1 at 0.3 eV, the lowest energy that is looked at, so no onset is given. A clear window, in which it stays under 1 just above the plasmon, is looked for only where the plasmon lies under 5 eV.", "At 633 nm, depending on the polarisation, it reflects 62% across c and 59% along c, a contrast of 3 points.", "The absorption of a small sphere of it in water has no strong, clear peak between 0.5 and 5 eV, but rises to 29 μm² per μm³ by 5 eV. The sphere's plasmon needs ε₁ near −3.5 and a small ε₂.", "From 2.01 eV to 2.27 eV, ε₁ is negative for one polarisation and positive for another. But to count as hyperbolic it has to be larger in size than ε₂ in both, and no such range is 0.05 eV wide. Within that stretch it comes nearest at 2.12 eV, where ε is −2.0 + 27i across c and 0.89 + 28i along c."]}, "run_times": {"this_property": ["r²SCAN single point with independent-particle optics (5 atoms, 648 k-points, 87 bands, k·p interpolation between the k-points): 60 s on 4 vCPUs (AMD EPYC)."]}}